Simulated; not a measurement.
{"defect": "W in place of Ga", "passivant": "H", "place": "2.6 Å into the amorphous InGaZnO₄ from interface 2, amorphous InGaZnO₄ over amorphous Al₂O₃", "stack": "amorphous Al₂O₃ on amorphous InGaZnO₄", "series": ["H beside an impurity on one Ga site of amorphous InGaZnO₄ (at Ga19) in a stack of amorphous Al₂O₃ on amorphous InGaZnO₄, by the impurity"], "model": "The clean cell has 270 atoms and is 11.0 × 11.0 Å in the plane. It repeats 14 Å of amorphous InGaZnO₄ and 11 Å of amorphous Al₂O₃, with no vacuum. The periodic stack has 14 Å of amorphous InGaZnO₄ and 11 Å of amorphous Al₂O₃, with two abrupt interfaces and no hydrogen. Both glasses were melted and quenched together, with walls to keep their cations from mixing, on the learned potential NEP89, and then annealed on the learned potential PET-MAD, while a restraint kept the layers from polarising along the normal. This one was chosen from 8 that r²SCAN relaxed, by their energies, gaps, built-in fields and odd coordinations. r²SCAN aged it by keeping whichever of 630 local disturbances lowered it, and relaxed its atoms and its period at a fixed area. The disorder of so small a cell leaves a built-in field of about 0.4 V/nm in the amorphous InGaZnO₄, in r²SCAN. It is one model of many possible local structures.", "method": "Plane-wave PAW DFT in our DFT code, with waves that fade out about a cutoff of 510 eV and end at 561, the one k-point (¼, ¼, ¼) and 0.01 eV of Gaussian smearing. The meta-GGA r²SCAN and the screened hybrid HSE06 each relaxed all the atoms, at a fixed lattice. The learned potential PET-MAD, which knows no charge, relaxed 42 starts of the bare defect and 82 with the passivant, and proposed their forms. Rough neutral single points, and then the relaxed states' orbitals, suggested which charges could be stable with the Fermi level between about -0.1 and 2.9 eV on HSE06's scale below. No charge past ±4 was tried, nor past ±2 in a cell that differs from the clean one only by an O atom or an added H. r²SCAN relaxed the likeliest forms, and any that were built by rule, with the charge +3, +2 or 0 when bare and +4, +3, +2 or 0 with the passivant. In each charge that the bare defect or the passivated one held, it also relaxed any new form among the lowest two that another learned potential found from those forms and 32 or more distortions. For the bare and the passivated defect that search had two rounds, whose starts and forms are counted together, repeats included. The second had more and other distortions, and handed up to twice as many forms to r²SCAN. In the end, in the model of the images, one Gaussian and its dipole were replaced, unless that gave a lower energy, by three Gaussian charges of either sign, at the defect's centre and 4 Å above and below it, which add up to its own and are fitted to the far atoms' potential. The forms were then ranked again. HSE06 relaxed the lowest of them, and further starts. Each charge's lowest state was then solved again with a free spin and a search for lower electronic states. A charge counts only if it stays at the defect, and its periodic images are removed by this study's own solution of Komsa and Pasquarello's model for layered dielectrics. The single points are only of the charges that HSE06 holds. So small a cell can't show a shallow level. A layer's band edges are calculated apart, in the same functional on a k-mesh, and lined up by the potential at its inner atoms. They are the bulk material's, and lack a thin layer's confinement, though a monolayer's are those of the lone sheet. A crystal's have r²SCAN's shift from spin–orbit coupling, which nothing else has, and a glass's lie in the tails of its bands. No energy has vibrations or temperature.", "known_errors": "Against 10 measured activation energies of H₂'s reaction with dangling bonds and of the H's loss, with zero-point terms, HSE06 was 0.35 eV off on average (16% of their size). That missed our marks, but beat predicting no change between like cases. The others' mean misses were: HISS 0.36 eV (17%), r²SCAN 0.39 eV (18%). At the Si and Ge of a channel, its barriers counted from H₂ in the gas were on average 0.33 eV too low (21%), and its energies to free an H atom 0.48 eV too high (18%). Some of the measured barriers count from H₂ dissolved in the oxide, which could move that first error by 0.1 eV (6%) either way. Those are all in Si, SiGe, SiC or SiO₂, and no other material's, passivant's or step's energy was checked. r²SCAN's anharmonic X–H stretches were on average 2.6% from 12 measured ones, some of them on free surfaces. That failed our check, as it did no better between like cases than predicting no change. Against 10 measured levels of dangling bonds at Si and SiC under SiO₂, HSE06 was 0.58 eV off on average (28% of the gap). That failed our check, as it did no better between like cases than predicting no change. On Si its +1/0 levels were on average 0.31 eV too low (28%), and its 0/−1 levels 0.13 eV too high (12%). On SiC those of a C adatom over a second-layer C, which may not be the measured centre, were 2.01 eV too high (62%). Against 46 measured levels of main-group defects in bulk crystals, placed in the middle of such stacks' channels, HSE06 gave a value for 43, and was 0.13 eV off on average (7% of the gap). That missed our marks, but beat predicting no change between like cases. Against 24 measured levels of transition metals placed likewise, HSE06 was 0.18 eV off on average (13% of the gap). That passed our check. Against 9 measured levels in insulators, which are less surely assigned, HSE06 gave a value for 7, and was 0.54 eV off on average (8% of the insulator's calculated gap), mostly too low. That missed our marks, but beat predicting no change between like cases. Against 36 measured valence offsets at insulators, HSE06 was 0.73 eV off on average (36% of their size), mostly too low. That missed our marks, but beat predicting no change between like cases. HSE06's isotropic hyperfine couplings were a median of 22% from 9 measured ones. That missed our marks, but beat predicting no change between like cases. This stack's HSE06 barrier for holes from amorphous InGaZnO₄ into amorphous Al₂O₃, as a mean over its interfaces, is 1.21 eV (127%) under one laboratory's measurement, and has the opposite sign, so which side's band edge is the higher is probably wrong here. A 4×4 k-mesh moved r²SCAN's formation energies of seven defects by up to 0.03 eV (about 1%) in a stack on Si that is 12 Å wide, and a Si vacancy's by 0.18 eV (about 5%) in one of 11 Å. The search for forms had one round unless the method says two, and it can miss a lower one, above all in a glass. After one round, a harder search put some charge over 0.1 eV lower in r²SCAN in 18 of 70 random defects, by 0.55 eV on average (19% of those formation energies) and up to 1.3. After two, a third round did so in 8 of 50 others, by 0.47 eV on average (23% of those formation energies) and up to 1.0. A state with fewer than two unpaired electrons had our DFT code's light search for lower electronic states, and its standard one lowered none of 180 such states. In 139 defects, VASP's r²SCAN levels on the same structures differed by 0.02 eV on average (0.8% of the first layer's HSE06 gap). In 73 cases drawn at random, a wider search from another seed found a passivated form over 0.1 eV lower in r²SCAN for 21, by up to 3.44 eV (74% of its binding energy). In 69 cases, VASP's r²SCAN binding energy on the same structures differed by 0.03 eV on average (0.5%).", "notes": ["The lone interstitial: In HSE06's charge +1 it brings the new bonds Ga18–O129, In24–O110, In24–O231, In37–O72, In37–O218, In39–O117, Zn41–O258, Zn43–O85, Zn44–O104 and O90–H271. In HSE06's charge +1 the stack has rebonded well beyond the defect, and an atom over 5 Å away has moved by over 1 Å. Its energy and levels include that rearrangement.", "In HSE06 the valence band of amorphous Al₂O₃ reaches into the gap of amorphous InGaZnO₄, to 0.10 eV, so a level or a Fermi level under that lies in that band.", "Bare: In HSE06 these atoms have left their sites in the clean stack, by up to 2.0 Å: in charge +3, O238 and O243. The energies and levels of such a charge include that rearrangement.", "Bare: None of the other charges that were tried gave HSE06 a deep level in that range. This cell can't show a shallow level.", "With the passivant: In HSE06 these atoms have left their sites in the clean stack, by up to 2.4 Å: in charge +4, Ga17 and O243. The energies and levels of such a charge include that rearrangement.", "With the passivant: In HSE06 the far atoms' potential fits the model of charge +4 poorly, so its correction is less sure.", "With the passivant: None of the other charges that were tried gave HSE06 a deep level in that range. This cell can't show a shallow level.", "With the passivant: In charge +4 it lies 3.6 Å into the amorphous InGaZnO₄ from interface 2, amorphous InGaZnO₄ over amorphous Al₂O₃."], "conventions": "Edges, levels and orbitals count from each functional's own valence edge of amorphous InGaZnO₄, where that layer comes nearest to the bare defect, though a lone interstitial inside that layer counts from the edge at its own place. A built-in field makes that edge vary with depth, which moves any energy that changes the charge. A binding energy is what it takes to remove the passivant, and a reaction energy is negative where passivation gives energy off. An energy at an edge or at mid-gap has the Fermi level there in amorphous InGaZnO₄, and each defect in its lowest held charge. Atoms keep their numbers in the clean stack, added ones follow those, and z runs across the layers. Each near atom is at its periodic image nearest the defect, so a bond may cross the cell's edge. An IAO charge is an atom's charge in our DFT code's intrinsic atomic orbitals.", "band_edges_eV": {"HSE06": {"amorphous InGaZnO₄": {"valence": 0.0, "conduction": 2.62}, "amorphous Al₂O₃": {"valence": 0.1, "conduction": 5.54}}, "HISS": {"amorphous InGaZnO₄": {"valence": 0.0, "conduction": 3.55}, "amorphous Al₂O₃": {"valence": 0.04, "conduction": 6.54}}, "TASK": {"amorphous InGaZnO₄": {"valence": 0.0, "conduction": 2.47}, "amorphous Al₂O₃": {"valence": 0.0, "conduction": 6.11}}, "r²SCAN": {"amorphous InGaZnO₄": {"valence": 0.0, "conduction": 1.51}, "amorphous Al₂O₃": {"valence": 0.07, "conduction": 4.45}}}, "binding_energy_eV": {"against a free H atom": {"at the valence edge": {"HSE06": 5.3, "HISS": 6.06, "r²SCAN": 4.42}, "at mid-gap": {"HSE06": 3.99, "HISS": 4.28, "r²SCAN": 3.67}, "at the conduction edge": {"HSE06": 2.67, "HISS": 2.5, "r²SCAN": 2.91}}, "against interstitial H, as found at one place 4.7 Å into the amorphous InGaZnO₄": {"at the valence edge, where HSE06 gives that the charge +1": {"HSE06": -0.48, "r²SCAN": -0.51}, "at mid-gap, where HSE06 gives that the charge +1": {"HSE06": -0.48, "r²SCAN": -0.51}, "at the conduction edge, where HSE06 gives that the charge +1": {"HSE06": -0.48, "r²SCAN": -0.51}}}, "reaction_energy_at_mid-gap_eV": {"exchanging atoms with H₂ molecules": {"HSE06": -1.72, "HISS": -2.02, "r²SCAN": -1.33}}, "effect on the gap of amorphous InGaZnO₄": {"bare, it has the charge +3 across the gap, as a fixed charge or an ionised donor; with the passivant, it has the charge +4 across the gap, as a fixed charge or an ionised donor": ["HSE06", "HISS", "r²SCAN"]}, "lowest_held_charges_as_the_Fermi_level_rises_through_that_gap": {"bare": {"HSE06": ["+3"], "HISS": ["+3"], "TASK": ["+3"], "r²SCAN": ["+3"]}, "passivated": {"HSE06": ["+4"], "HISS": ["+4"], "r²SCAN": ["+4"]}}, "charge_transition_levels_eV": {"bare": "No deep level was found.", "passivated": "No deep level was found."}, "agreement_of_the_functionals": {"spread_of_the_binding_energy_at_mid-gap": "0.61 eV, or 15% of HSE06's binding energy", "all_give_the_reaction_with_the_elements_one_sign": true, "all_give_one_effect_on_the_gap": true}, "bare_at_mid-gap_in_HSE06": [{"charge": "+3", "net_spin_moment_mu_B": 0, "atoms": [{"atom": "W271", "bonds_angstrom": {"O65": 1.776, "O96": 1.814, "O131": 1.921, "O238": 1.963, "O243": 2.001, "O116": 2.023}, "iao_charge": 1.97}, {"atom": "Ga5", "bonds_angstrom": {"O135": 1.851, "O89": 1.888, "O257": 1.893, "O121": 1.905}, "bond_angles_degrees": [95.1, 97.2, 98.6, 117.5, 119.8, 123.1], "iao_charge": 1.09, "iao_charge_in_the_clean_stack": 1.09}, {"atom": "O96", "bonds_angstrom": {"W271": 1.814, "Al143": 1.901}, "bond_angles_degrees": [128.2], "iao_charge": -0.72, "iao_charge_in_the_clean_stack": -0.8}, {"atom": "Ga16", "bonds_angstrom": {"O126": 1.823, "O232": 1.825, "O116": 1.878, "O88": 1.902}, "bond_angles_degrees": [101.6, 103.6, 104.3, 104.4, 115.6, 125.0], "iao_charge": 1.04, "iao_charge_in_the_clean_stack": 1.06}, {"atom": "O238", "bonds_angstrom": {"Ga17": 1.871, "W271": 1.963, "In35": 2.098}, "bond_angles_degrees": [96.5, 126.5, 136.5], "iao_charge": -0.8, "iao_charge_in_the_clean_stack": -0.86}, {"atom": "Ga17", "bonds_angstrom": {"O95": 1.785, "O64": 1.809, "O238": 1.871, "O243": 1.913}, "bond_angles_degrees": [83.1, 99.1, 107.5, 109.4, 121.1, 126.6], "iao_charge": 1.1, "iao_charge_in_the_clean_stack": 1.06}, {"atom": "O131", "bonds_angstrom": {"Zn45": 1.912, "W271": 1.921, "In22": 2.135}, "bond_angles_degrees": [111.8, 112.4, 135.4], "iao_charge": -0.93, "iao_charge_in_the_clean_stack": -0.95}, {"atom": "In22", "bonds_angstrom": {"O231": 2.033, "O203": 2.069, "O131": 2.135, "O64": 2.182, "O77": 2.348}, "iao_charge": 1.25, "iao_charge_in_the_clean_stack": 1.23}], "new_bonds_angstrom": {"Ga16–O88": 1.9, "In21–O72": 2.3, "In26–O87": 2.41, "In35–O238": 2.1, "In39–O117": 2.23, "Zn46–O77": 2.12, "Zn46–O128": 2.21, "Zn49–O88": 2.25, "Zn52–O265": 2.21, "Zn58–O257": 2.07, "Zn60–O126": 2.26, "O65–W271": 1.78, "O96–W271": 1.81, "O116–W271": 2.02, "O124–Al155": 1.94, "O131–W271": 1.92, "Al187–O249": 1.9, "O238–W271": 1.96, "O243–W271": 2.0}, "broken_bonds_angstrom": {"Ga5–O96": 2.78, "Ga16–O238": 2.77, "Ga17–O131": 2.77, "In22–O65": 3.09, "In27–O116": 2.95, "In33–O243": 4.26, "In35–O65": 3.25, "In39–O72": 3.21, "Zn46–O136": 3.24, "Zn50–O243": 4.09, "Zn58–O238": 4.17, "O88–Al155": 3.28, "O97–Al187": 2.51}, "largest_move_of_a_host_atom_angstrom": {"within 5 Å": 2.01, "beyond": 0.77}, "localised_orbitals": [{"eV": 3.73, "spin": "both", "filling": 0.0, "share_on_the_near_atoms": 0.72, "largest_shares": {"W271": 0.41, "O96": 0.07}}, {"eV": 4.02, "spin": "both", "filling": 0.0, "share_on_the_near_atoms": 0.57, "largest_shares": {"W271": 0.31, "O65": 0.06}}, {"eV": 4.46, "spin": "both", "filling": 0.0, "share_on_the_near_atoms": 0.8, "largest_shares": {"W271": 0.43, "O65": 0.12, "O96": 0.09}}], "included_correction_for_periodic_images_eV": 0.73}], "passivated_in_HSE06": [{"charge": "+4", "net_spin_moment_mu_B": 0, "atoms": [{"atom": "W271", "bonds_angstrom": {"O96": 1.797, "O131": 1.808, "O243": 1.872, "O65": 1.895, "O238": 2.125, "O116": 2.166}, "iao_charge": 2.01}, {"atom": "H272", "bonds_angstrom": {"O126": 0.981}, "iao_charge": 0.36}, {"atom": "Ga5", "bonds_angstrom": {"O135": 1.847, "O257": 1.884, "O89": 1.885, "O121": 1.92}, "bond_angles_degrees": [96.8, 97.0, 101.3, 114.9, 119.8, 122.1], "iao_charge": 1.08, "iao_charge_in_the_clean_stack": 1.09}, {"atom": "O96", "bonds_angstrom": {"W271": 1.797, "Al143": 1.969}, "bond_angles_degrees": [137.7], "iao_charge": -0.67, "iao_charge_in_the_clean_stack": -0.8}, {"atom": "Ga16", "bonds_angstrom": {"O88": 1.83, "O232": 1.84, "O116": 1.841, "O126": 1.87}, "bond_angles_degrees": [94.0, 96.3, 107.8, 112.8, 120.0, 121.4], "iao_charge": 1.06, "iao_charge_in_the_clean_stack": 1.06}, {"atom": "O238", "bonds_angstrom": {"Ga17": 1.826, "W271": 2.125, "In35": 2.155}, "bond_angles_degrees": [111.2, 112.8, 120.2], "iao_charge": -0.82, "iao_charge_in_the_clean_stack": -0.86}, {"atom": "Ga17", "bonds_angstrom": {"O95": 1.788, "O64": 1.809, "O238": 1.826, "O263": 1.873}, "bond_angles_degrees": [97.4, 100.7, 102.4, 110.1, 121.7, 126.0], "iao_charge": 1.08, "iao_charge_in_the_clean_stack": 1.06}, {"atom": "O131", "bonds_angstrom": {"W271": 1.808, "Zn45": 1.956, "In22": 2.307}, "bond_angles_degrees": [96.6, 121.2, 135.4], "iao_charge": -0.8, "iao_charge_in_the_clean_stack": -0.95}], "new_bonds_angstrom": {"Ga16–O88": 1.83, "Ga17–O263": 1.87, "Ga20–O67": 2.11, "In21–O72": 2.23, "In22–O100": 2.41, "In23–O243": 2.35, "In26–O87": 2.34, "In33–O127": 2.2, "In35–O238": 2.16, "In39–O117": 2.15, "Zn46–O77": 2.2, "Zn52–O265": 2.03, "Zn58–O256": 2.2, "Zn58–O257": 2.01, "O65–W271": 1.9, "O96–W271": 1.8, "O116–W271": 2.17, "O124–Al155": 2.0, "O126–H272": 0.98, "O131–W271": 1.81, "Al170–O222": 2.09, "Al187–O249": 1.86, "O238–W271": 2.13, "O243–W271": 1.87}, "broken_bonds_angstrom": {"Ga5–O96": 2.76, "Ga16–O238": 3.08, "Ga17–O131": 3.22, "Ga17–O243": 3.37, "In22–O65": 3.19, "In23–O127": 3.35, "In25–O117": 2.79, "In33–O243": 5.18, "In34–O256": 2.65, "In35–O126": 3.11, "In39–O72": 3.04, "Zn46–O136": 2.51, "Zn50–O243": 4.27, "Zn57–O100": 2.89, "Zn58–O238": 4.73, "Zn60–O263": 3.17, "O88–Al155": 3.02, "O97–Al187": 2.58, "Al165–O222": 2.73}, "largest_move_of_a_host_atom_angstrom": {"within 5 Å": 2.43, "beyond": 0.77}, "localised_orbitals": [{"eV": 3.48, "spin": "both", "filling": 0.0, "share_on_the_near_atoms": 0.44, "largest_shares": {"W271": 0.24, "O131": 0.04}}, {"eV": 3.66, "spin": "both", "filling": 0.0, "share_on_the_near_atoms": 0.39, "largest_shares": {"W271": 0.2, "O96": 0.05, "O131": 0.04}}, {"eV": 3.93, "spin": "both", "filling": 0.0, "share_on_the_near_atoms": 0.4, "largest_shares": {"W271": 0.2, "O243": 0.04}}], "included_correction_for_periodic_images_eV": 1.33, "near_atoms_angstrom": {"O238": [0.37, -0.59, 0.58], "H272": [-1.18, -0.81, 0.8], "W271": [1.18, 0.81, -0.8], "O116": [-0.81, 0.85, -1.66], "O243": [0.51, 2.14, 0.33], "O65": [1.45, -0.89, -1.6], "O126": [-2.12, -0.88, 0.54], "Ga16": [-2.23, 0.67, -0.5], "Ga17": [0.89, -0.55, 2.33], "In35": [0.36, -2.58, -0.24], "O131": [2.78, 0.66, 0.02], "Zn55": [-0.45, -0.81, -2.95], "O95": [-0.2, 0.69, 3.02], "O232": [-2.48, 1.84, 0.9], "O109": [-0.81, -2.44, -1.92], "O96": [1.59, 1.65, -2.34], "O64": [2.69, -0.55, 2.45], "O91": [-1.02, -3.32, 1.42], "In22": [3.57, -1.39, 0.73], "O88": [-3.67, 0.08, -1.46], "O263": [0.56, -1.98, 3.49], "Zn52": [-2.85, -2.49, 1.47], "Al143": [1.54, 1.27, -4.27], "O68": [-3.14, -1.44, 3.21], "O257": [-0.14, 4.14, -2.31], "Zn45": [4.53, 1.52, -0.15], "O121": [2.4, 4.46, -0.85], "Ga5": [1.7, 4.39, -2.64], "O135": [1.62, -4.78, -2.91], "O89": [2.62, 3.43, -3.97]}}], "hydrogen's_vibrations_in_r²SCAN": {"charge": "+4", "stretches_with_only_that_bond's_atoms_moving_per_cm": [{"bond": "O126–H272", "length_angstrom": 0.983, "with_H": {"harmonic": 3294, "anharmonic_fundamental": 2988}, "with_D": {"harmonic": 2398, "anharmonic_fundamental": 2237}}], "harmonic_modes_of_its_H_with_all_other_atoms_held_per_cm": [749, 1122, 3212], "their_zero_point_energy_eV": {"H": 0.315, "D": 0.223}}, "higher_forms_with_the_passivant": {"charge +4": {"r²SCAN": [{"eV_higher": 0.59, "net_spin_moment_mu_B": 0, "new_bonds_angstrom": {"Ga16–O88": 1.85, "In21–O72": 2.28, "In26–O87": 2.41, "In35–O238": 2.11, "In37–O218": 2.42, "In39–O117": 2.17, "Zn46–O77": 2.13, "Zn46–O128": 2.24, "Zn52–O265": 2.13, "Zn56–O224": 2.28, "Zn58–O257": 2.03, "O65–W271": 1.8, "O96–W271": 1.8, "O116–W271": 2.1, "O124–Al155": 1.94, "O126–H272": 0.97, "O131–W271": 1.88, "Al170–O222": 2.12, "Al187–O249": 1.85, "O238–W271": 2.05, "O243–W271": 1.98}, "broken_bonds_angstrom": {"Ga5–O96": 2.71, "Ga16–O238": 2.9, "Ga17–O131": 2.75, "In22–O65": 3.16, "In25–O117": 2.62, "In27–O116": 2.61, "In33–O243": 4.55, "In35–O65": 2.82, "In35–O126": 2.8, "In37–O100": 2.67, "In39–O72": 3.19, "Zn46–O136": 3.07, "Zn50–O243": 4.07, "Zn58–O238": 4.24, "O88–Al155": 3.09, "O97–Al187": 2.64, "Al159–O249": 2.33, "Al165–O222": 2.73}}, {"eV_higher": 0.76, "net_spin_moment_mu_B": 0, "new_bonds_angstrom": {"Ga16–O88": 1.89, "In26–O87": 2.47, "In37–O218": 2.47, "In39–O117": 2.18, "Zn46–O77": 2.11, "Zn46–O128": 2.08, "Zn58–O257": 2.0, "O65–W271": 1.77, "O96–W271": 1.78, "O116–W271": 2.1, "O124–Al155": 1.92, "O131–W271": 1.87, "Al187–O249": 1.88, "O238–W271": 1.83, "O243–H272": 0.97}, "broken_bonds_angstrom": {"Ga5–O96": 2.7, "Ga16–O238": 2.9, "Ga17–O131": 2.88, "In22–O65": 3.1, "In25–O117": 2.67, "In39–O72": 3.14, "Zn46–O65": 3.24, "Zn46–O136": 3.2, "Zn50–O243": 2.97, "Zn55–O116": 2.36, "Zn58–O243": 3.34, "O88–Al155": 3.2, "O89–Al143": 2.56, "O97–Al187": 2.61}}, {"eV_higher": 0.93, "net_spin_moment_mu_B": 0, "new_bonds_angstrom": {"Ga16–O88": 1.89, "In21–O72": 2.27, "In26–O87": 2.36, "In35–O238": 2.13, "In37–O218": 2.37, "In39–O117": 2.17, "Zn46–O77": 2.14, "Zn46–O128": 2.17, "Zn52–O265": 2.18, "Zn56–O224": 2.26, "Zn58–O257": 2.03, "O65–W271": 2.04, "O65–H272": 0.98, "O96–W271": 1.8, "O116–W271": 2.01, "O124–Al155": 1.92, "O131–W271": 1.88, "Al170–O222": 2.11, "Al187–O249": 1.85, "O238–W271": 1.94, "O243–W271": 1.87}, "broken_bonds_angstrom": {"Ga5–O96": 2.86, "Ga16–O238": 2.84, "Ga17–O131": 2.79, "In22–O65": 3.19, "In25–O117": 2.54, "In27–O116": 2.93, "In33–O243": 4.32, "In35–O65": 3.27, "In37–O100": 2.8, "In39–O72": 3.24, "Zn46–O136": 3.18, "Zn50–O243": 3.94, "Zn56–O75": 2.3, "Zn58–O238": 4.39, "O88–Al155": 3.21, "O97–Al187": 2.62, "Al159–O249": 2.31, "Al165–O222": 2.7}}, {"eV_higher": 1.06, "net_spin_moment_mu_B": 0, "new_bonds_angstrom": {"Ga16–O88": 1.91, "In37–O218": 2.46, "In39–O117": 2.19, "O65–W271": 1.81, "O96–W271": 1.78, "O116–W271": 2.0, "O124–Al155": 1.93, "O128–H272": 0.97, "O131–W271": 1.87, "Al187–O249": 1.91, "O238–W271": 1.82}, "broken_bonds_angstrom": {"Ga5–O96": 2.58, "Ga16–O238": 2.73, "Ga17–O131": 2.92, "In22–O65": 3.01, "In25–O117": 2.6, "In27–O116": 3.08, "In37–O100": 2.54, "In39–O72": 3.17, "Zn50–O243": 2.55, "O88–Al155": 3.3, "O97–Al187": 2.47, "Al159–O249": 2.33}}, {"eV_higher": 1.14, "net_spin_moment_mu_B": 0, "new_bonds_angstrom": {"Ga16–O88": 1.88, "In26–O87": 2.39, "In35–O238": 2.12, "In39–O117": 2.2, "Zn46–O77": 2.18, "Zn46–O128": 2.16, "Zn52–O265": 2.21, "Zn56–O224": 2.28, "Zn58–O257": 2.07, "O65–W271": 1.8, "O96–W271": 1.81, "O116–W271": 1.92, "O124–Al155": 1.91, "O131–W271": 2.18, "O131–H272": 0.97, "Al187–O249": 1.89, "O238–W271": 1.98, "O243–W271": 1.93}, "broken_bonds_angstrom": {"Ga5–O96": 2.71, "Ga16–O238": 2.93, "Ga17–O131": 2.89, "In22–O65": 2.76, "In25–O117": 2.57, "In27–O116": 3.09, "In33–O243": 4.4, "In35–O65": 3.38, "In39–O72": 3.17, "Zn46–O136": 3.13, "Zn50–O243": 4.05, "Zn58–O238": 4.31, "Zn60–O263": 2.41, "O88–Al155": 3.25, "O97–Al187": 2.51}}, {"eV_higher": 1.76, "net_spin_moment_mu_B": 0, "new_bonds_angstrom": {"In37–O218": 2.35, "In39–O117": 2.17, "O65–W271": 1.78, "O96–W271": 1.77, "O116–W271": 2.01, "O128–H272": 0.97, "O131–W271": 1.84, "Al187–O249": 2.01, "O238–W271": 1.91}, "broken_bonds_angstrom": {"Ga5–O96": 2.57, "Ga17–O131": 2.8, "In22–O65": 3.14, "In25–O117": 2.57, "In27–O116": 3.12, "In35–O65": 2.73, "In37–O100": 2.9, "In39–O72": 3.22, "Zn50–O243": 2.61, "O97–Al187": 2.3}}, {"eV_higher": 2.44, "net_spin_moment_mu_B": 0, "new_bonds_angstrom": {"Ga16–O88": 1.89, "Ga17–O245": 2.0, "In25–O204": 2.47, "In26–O87": 2.4, "In39–O117": 2.17, "Zn46–O77": 2.13, "Zn46–O128": 2.03, "Zn49–O88": 2.23, "Zn52–O265": 2.24, "Zn60–O126": 2.28, "O65–W271": 1.78, "O96–W271": 1.99, "O96–H272": 0.96, "O116–W271": 1.95, "O124–Al155": 1.92, "O131–W271": 1.8, "Al187–O249": 1.9, "O238–W271": 1.75}, "broken_bonds_angstrom": {"Ga5–O96": 2.89, "Ga16–O238": 2.8, "Ga17–O131": 3.42, "In22–O131": 2.97, "In25–O117": 2.77, "In27–O116": 3.2, "In39–O72": 3.11, "Zn43–O245": 2.66, "Zn46–O65": 3.26, "Zn46–O136": 3.26, "Zn50–O243": 2.6, "O88–Al155": 3.28, "O89–Al143": 2.67, "O97–Al187": 2.52}}]}}, "charges_tried_and_not_held_with_the_passivant": {"HSE06": {"+3": "an electron lay in the stack's own empty states, wholly or in part"}, "r²SCAN": {"+3": "an electron lay in the stack's own empty states, wholly or in part", "0": "an electron lay in the stack's own empty states, wholly or in part"}}, "run_times": ["r²SCAN relaxation in our DFT code, 54 runs (270 to 271 atoms): 71 to 1,006 s each on 16 vCPUs (AMD EPYC, Intel Xeon).", "search of the defect's forms with the learned potential PET-MAD, 6 runs (270 to 271 atoms): 357 to 716 s each on 16 vCPUs (AMD EPYC, Intel Xeon).", "r²SCAN single point with a search for lower states in our DFT code, 8 runs (270 to 271 atoms): 125 to 781 s each on 16 vCPUs (AMD EPYC, Intel Xeon).", "r²SCAN rough single points on the proposed forms in our DFT code, 15 runs (270 to 271 atoms): 72 to 543 s each on 16 vCPUs (AMD EPYC, Intel Xeon).", "relaxations with a learned potential, and not DFT, 11 runs (270 to 271 atoms): 7 to 23 s each on one shared H100.", "HSE06 relaxation in our DFT code, 4 runs (270 to 271 atoms): 19 to 95 s each on one H200.", "HSE06 single point with a search for lower states in our DFT code, 3 runs (270 to 271 atoms): 35 to 44 s each on one H200.", "HSE06 relaxation in our DFT code, 3 runs (270 to 271 atoms): 517 to 953 s each on 16 vCPUs (Intel Xeon).", "HSE06 relaxation in our DFT code, 2 runs (270 to 271 atoms): 655 to 739 s each on 32 vCPUs (AMD EPYC).", "HSE06 single point with a search for lower states in our DFT code, 2 runs (270 to 271 atoms): 702 to 852 s each on 32 vCPUs (AMD EPYC, Intel Xeon).", "HISS single point with a search for lower states in our DFT code (270 atoms): 651 s on 32 vCPUs (AMD EPYC).", "HISS single point with a search for lower states in our DFT code, 2 runs (270 to 271 atoms): 56 to 63 s each on one H100.", "TASK single point with a search for lower states in our DFT code, 2 runs (270 atoms): 129 to 250 s each on 16 vCPUs (AMD EPYC).", "r²SCAN relaxation in our DFT code (270 atoms): 19 s on one H100.", "r²SCAN displacements of hydrogen in our DFT code (271 atoms): 1,239 s on 16 vCPUs (Intel Xeon)."]}